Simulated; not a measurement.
{"formula": "LaPdBi", "space_group": "F-43m", "property": "the elastic constants, and the bulk, shear and Young's moduli", "method": {"name": "small strains, starting from the crystal as relaxed in vdW-DF2", "program": "VASP 6.6.1", "run_in": "vdW-DF2", "as_run": ["VASP strained the relaxed crystal, in vdW-DF2."], "in_general": "The cell is strained slightly along each independent direction, its atoms are relaxed, and the elastic constants are read from the stresses, in the ground state's own method and magnetic order. The moduli are Hill's means for a dense polycrystal at 0 K. They say how a perfect crystal gives at first, and nothing of when it yields or breaks. Our DFT code, VASP or ABINIT gives the forces and stresses, and our own scripts fit the constants to them. Outside our DFT code they also relax the atoms, and they correct VASP's stress for its cutoff."}, "notes": ["VASP strained the relaxed crystal, in vdW-DF2."], "values": {"bulk_modulus_in_GPa": 57, "shear_modulus_in_GPa": 23, "Young's_modulus_in_GPa": 62}, "structure": {"cell": {"a": 7.183}, "sites": [["La", "4a", 0, 0, 0], ["Pd", "4c", 0.25, 0.25, 0.25], ["Bi", "4b", 0.5, 0.5, 0.5]], "relaxed_in": "vdW-DF2", "starting_structure": "a calculated one from the Materials Project"}, "notes_on_the_results": {"notes": ["Elastic constants in GPa (atoms relaxed under strains of about 2%): C₁₁ = 92.0, C₁₂ = 39.5, C₄₄ = 21.6.", "A polycrystal, by Hill's mean: bulk modulus 57.0 GPa, shear modulus 23.3 GPa, Young's modulus 61.6 GPa, Poisson's ratio 0.32."]}, "run_times": {"this_calculation": ["The learned potential PET-OMat, finite-difference Hessian to precondition DFT's relaxation, 2 runs (3 atoms): 9 s each on 4 vCPUs (Intel Xeon).", "VASP, vdW-DF2 relaxation in a fixed cell for the elastic constants, 2 runs (3 atoms, 15×15×15 k-mesh, 3 steps): 7.5 to 8.2 min each on 16 vCPUs (Intel Xeon).", "Together these used 4.2 vCPU-hours."]}}